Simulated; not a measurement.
{"what": "Modifying a surface, as before an etch: added N, on bare NiAl(110)", "coverage": "1 N atom in the cell, which is 1.1 per nm², or 1/8 for each (1×1) cell of the unreconstructed face", "series": "The coverage changes, through 1, 4, 8, 12 and 16 in the cell.", "method": "Plane-wave PAW DFT in our DFT code, with a smooth cutoff centred on 570 eV, a Γ-centred 3×3 mesh, a dipole correction, and Gaussian smearing of 0.2 eV, extrapolated to zero. Slabs and gases were relaxed in r²SCAN+rVV10. RPBE and rev-vdW-DF2 are single points on the r²SCAN+rVV10 structures and lattice, and of those only rev-vdW-DF2 has dispersion. The cell keeps the untreated lattice, so a modified layer can be strained. Energies have no zero-point, thermal or spin–orbit terms, and none is a barrier. Each slab's energy had a search for lower electronic states, spin-polarised ones included. Each gas is the lowest of a few shapes, in each functional's own lowest spin, which needn't be the measured ground state.", "starting_surface": "Al₃₂Ni₃₂, over 92.4 Å². The slab was cut from the bulk crystal, with 4 atomic layers. The lowest 2 are held at the bulk's places.", "search": "Basin hopping with short anneals, on the learned potentials PET-MAD-XS and PET-MAD-S (1.6), which have no spin, tried 4,867 structures, with the added atoms on the surface, in its bonds and beneath it. The lowest structures with other added elements were also tried here, first on a learned potential. The surface's own atoms could move, but none was added or lost. A structure didn't count if a molecule had come off, if two like added atoms had bonded, if one lay among the held atoms, or if it stood over 6 Å above the starting top. DFT calculated 2 of them and relaxed 1, with PET-MAD-S choosing the optimiser's steps. DFT ranked them without spin, apart from the few that had a search for lower states. The lowest in this cell needn't be the real surface's form, nor one that it can reach.", "known_errors": "This kind's check against measurements passed for structures, and missed for energies and levels. In r²SCAN+rVV10, 25 bond lengths of adatoms on metals, Si and Ge were off by a mean 1.3% (0.03 Å), and the commonest site was right in all 30 layers, though for I on Ni(100) the lowest structure was a rebuilt one, and not the measured overlayer. It overbound H, O, Cl and I on metals by a mean 12% of the bond to the free atom (0.41 eV in 14 cases, against a mark of 8%), and by 28% in the four with a halogen. On those 14, rev-vdW-DF2 erred by 12% and RPBE by 5%. They take the lowest calculated coverage, which can be below the measured one. In r²SCAN+rVV10, eight changes of a work function, ionisation energy or electron affinity were off by a mean 38% (0.51 eV, against a mark of 25%), and 11 of 12 measured signs were right. The largest error was 87% (2.6 eV), for O on diamond, where the search found a rebuilt layer that the real surface needn't have. Against nine measured enthalpies of reactions among main-group gases, the bare electronic energies were off by a mean 2% (0.16 eV) in r²SCAN+rVV10, 8% in RPBE, 5% in rev-vdW-DF2 and 2% in HSE06. Against four of tungsten's fluorides, which also lack spin–orbit coupling, r²SCAN+rVV10 overbound by a mean 7% (0.9 eV). Removal energies haven't been checked against measurements, and aren't etch rates. They can jump by several eV between coverages, with how well the hole heals. Of about 1,600 whose remaining atoms another calculation also reached, a fifth were over 10% lower with the rest in its lowest known form. RPBE's removal energies can be far below the others'. In one test each on Si, TiN and HfO₂, relaxing the slabs in RPBE at its own volume raised them by 1, 5 and 19% (up to 0.65 eV), which closed under a fifth of that difference. A second search, twice as hard and from another seed, ended over 0.05 eV a cell above or below the first in 3 of 78 plain overlayers, and in 33 of 76 rebuilt layers. Those 33 differed by a median 3% of the mean reaction energy (0.04 eV), and four by over 10%. On the same structures and one k-point, VASP differed from our DFT code by a mean 0.7% in both 173 reaction energies (0.01 eV) and 100 removal energies (0.03 eV).", "lowest_structure_in_r²SCAN+rVV10": "The added atoms lie on the surface, and break none of its back bonds.", "reaction_energies_eV (negative is downhill)": [{"reaction": "1/2 N₂(g) → N(surface)", "mean_from_the_starting_surface": {"r²SCAN+rVV10": -0.53, "RPBE": 0.2, "rev-vdW-DF2": -0.37}, "methods_on_its_sign": "they disagree, though the two with dispersion agree"}, {"reaction": "N(g) → N(surface)", "mean_from_the_starting_surface": {"r²SCAN+rVV10": -5.33, "RPBE": -4.85, "rev-vdW-DF2": -5.52}, "methods_on_its_sign": "they agree"}, {"reaction": "NH₃(g) → N(surface) + 3/2 H₂(g)", "mean_from_the_starting_surface": {"r²SCAN+rVV10": 0.46, "RPBE": 1.01, "rev-vdW-DF2": 0.47}, "methods_on_its_sign": "they agree"}], "taking_off_an_atom": {"about": "The energy to take one atom of the surface into the gas, alone or with ligands from within 5 Å. PET-MAD-S ranked up to 12 unlike atoms that have enough within that reach, mostly with only their own and the nearest others, and DFT relaxed what the easiest of those left behind. That had no further search, so each value is an upper bound on its reaction's energy in this cell. A lone atom was taken from a modified site. Bonds and moves are net changes, since a like atom can drop into the hole. Only these products were tried.", "from_this_surface": [{"leaves_as": "Ni(g)", "its_unpaired_electrons_in_r²SCAN+rVV10": 2, "energy_eV": {"r²SCAN+rVV10": 5.58, "RPBE": 4.8, "rev-vdW-DF2": 5.54}, "methods_on_the_sign": "they agree", "bonds_cut": {"Al–Ni": 6, "Ni–Ni": 1, "Ni–N": 1}, "atoms_tried": 1, "largest_move_of_the_rest_Å": 0.22}], "from_the_starting_surface": [{"leaves_as": "Ni(g)", "its_unpaired_electrons_in_r²SCAN+rVV10": 2, "energy_eV": {"r²SCAN+rVV10": 5.87, "RPBE": 5.21, "rev-vdW-DF2": 5.91}, "methods_on_the_sign": "they agree", "bonds_cut": {"Al–Ni": 6}, "atoms_tried": 1, "largest_move_of_the_rest_Å": 0.11}]}, "the_modified_layer": {"about": "All in r²SCAN+rVV10, as means over each group. For the surface's own atoms, two numbers are the values before and after the modification. Bonds are judged by distance. A back bond joins two of the starting surface's atoms, other than H and terminal groups, and counts as broken once it's 25% longer or another atom has gone into it. ICOHP (more negative for a stronger covalent bond, and not a bond energy) and the bond order ICOBI come from our DFT code's own, still provisional projection, and compare only between bonds of the same elements. Bader's charges are left out where their basins are in doubt. Löwdin's depend on the projection, and show only trends.", "added_atoms": [{"atoms": "1 N, bonded to 3 Al and 2 Ni", "height_over_those_Å": 0.7, "Bader_charge_e": -2.02, "Löwdin_charge_e": -0.9, "N–Al": {"length_Å": 2.05, "range_Å": [1.94, 2.26], "ICOHP_eV": -4.65, "ICOBI": 0.56}, "N–Ni": {"length_Å": 1.856, "ICOHP_eV": -2.5, "ICOBI": 0.31}}], "lowest_and_highest_added_atom_over_the_starting_top_Å": [0.27, 0.27], "mean_distance_to_the_nearest_like_added_atom_Å": {"N": 9.9}, "the_surface's_atoms": [{"atoms": "3 Al, bonded to 1 N of the added atoms", "rise_Å": 0.05, "Bader_charge_e": [1.68, 1.86], "change_of_Löwdin_charge_e": 0.29, "back_bonds_an_atom": {"before": 6.7, "kept": 6.7}, "kept_back_bonds": {"to": "Ni", "length_Å": [2.485, 2.548], "ICOHP_eV": [-1.38, -1.13], "ICOBI": [0.221, 0.181]}}, {"atoms": "2 Ni, bonded to 1 N of the added atoms", "rise_Å": 0.09, "Bader_charge_e": [-1.8, -1.11], "change_of_Löwdin_charge_e": 0.09, "back_bonds_an_atom": {"before": 6.0, "kept": 6.0, "new": {"Ni": 1.0}}, "kept_back_bonds": {"to": "Al", "length_Å": [2.448, 2.504], "ICOHP_eV": [-1.56, -1.28], "ICOBI": [0.263, 0.212]}}], "broken_back_bonds_in_the_cell": 0}, "levels_eV": {"work_function_before_and_after": {"r²SCAN+rVV10": [4.87, 4.77], "RPBE": [4.62, 4.52], "rev-vdW-DF2": [4.89, 4.8]}, "its_change": {"r²SCAN+rVV10": -0.11, "RPBE": -0.1, "rev-vdW-DF2": -0.09}}, "other_structures": {"others_that_r²SCAN+rVV10_relaxed_to_within_0.01_to_0.2_eV_a_cell": 0}, "structure": {"about": "Relaxed in r²SCAN+rVV10, in Cartesian Å, and without its 32 deepest atoms.", "cell": [[11.43, 0.0, 0.0], [-5.715, 8.082, 0.0], [0.0, 0.0, 26.0]], "added": ["N 7.14 0.00 8.40"], "others": ["Al 1.43 6.16 8.15", "Al 7.14 1.93 8.15", "Al 4.39 5.99 8.14", "Al 4.18 2.09 8.14", "Al -1.32 2.10 8.14", "Al -1.54 5.99 8.14", "Al 1.43 2.06 8.14", "Al 7.14 6.03 8.14", "Ni 5.32 0.00 8.04", "Ni 8.96 0.00 8.04", "Ni 2.81 4.12 7.95", "Ni 0.04 4.12 7.95", "Ni 8.53 3.96 7.95", "Ni 5.76 3.96 7.95", "Ni 0.06 0.00 7.94", "Ni 2.80 0.00 7.94", "Al 7.14 0.00 6.14", "Al -1.43 4.04 6.05", "Al 4.29 4.04 6.05", "Ni 0.00 6.07 6.03", "Ni 5.72 2.01 6.03", "Ni 2.85 6.07 6.03", "Ni 8.57 2.01 6.03", "Al 1.43 4.06 6.02", "Al 7.14 4.02 6.02", "Al 1.43 0.00 6.01", "Ni 5.73 6.03 6.00", "Ni -2.87 6.03 6.00", "Ni 2.85 2.05 6.00", "Ni 0.01 2.05 6.00", "Al 10.05 0.00 5.99", "Al 4.24 0.00 5.99"]}, "run_times": ["r²SCAN+rVV10 relaxation of the starting surface in our DFT code, with other functionals' single points (64 atoms): 1,199 s on 16 vCPUs (AMD EPYC).", "r²SCAN+rVV10 relaxations of a gas in our DFT code, with other functionals' single points, 5 runs (1 to 4 atoms): 29 to 468 s each on 8 vCPUs (AMD EPYC, Intel Xeon).", "relaxations with the treatment undone, on the learned potential PET-MAD-S (1.6): 16 s on 32 vCPUs (AMD EPYC 9755).", "r²SCAN+rVV10 relaxations of the surfaces that products leave behind, in our DFT code, with other functionals' single points, 2 runs (63 to 64 atoms): 397 to 813 s each on 32 vCPUs (AMD EPYC, Intel Xeon).", "basin hopping on the learned potentials PET-MAD-XS and PET-MAD-S (1.6), 2 runs (65 atoms): 391 to 480 s each on 16 vCPUs (AMD EPYC, Intel Xeon).", "r²SCAN+rVV10 relaxations of a coverage's candidates in our DFT code, with other functionals' single points (65 atoms): 514 s on 32 vCPUs (AMD EPYC).", "relaxations with a learned potential, and not DFT (65 atoms): 1 s on one shared H100."]}